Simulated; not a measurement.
{"formula": "MgRhAu", "space_group": "Cmcm", "property": "relaxed structure and formation energy", "method": {"name": "r²SCAN", "program": "dft", "known_error": "On alloys and other crystals with few anions or none in our tests, it missed measured formation enthalpies by 0.05 eV per atom and volumes by 1.5% on average. Its competing phases and elements may have used any of our builds. Put on one zero, their energies agreed within 0.13 meV per atom in nine of ten, but about one magnetic run in fifty ended in another state."}, "notes": ["A learned potential took the relaxation's first steps, and DFT finished it. No distortion of lower symmetry was looked for, except any that an order of spins or orbitals brings, so the crystal may be unstable against one.", "The values with spin–orbit coupling rest on a further run, with no atom moved. All the others leave it out.", "The hull is built from a list of measured and predicted phases of these elements, in the same method. Most of those were relaxed by a learned potential and then loosely by DFT, which in a few left the potential's cell as it was.", "In our tests the cohesive energies of 22 transition metals missed by 0.4 eV per atom on average, and a compound carries its elements' errors in proportion.", "The states at the Fermi level are averaged over about 0.1 eV.", "The formation energy is relative to hcp Mg, fcc Rh and fcc Au.", "Our list of phases has no other structure of this formula, so none was compared."], "values": {"formation_energy_eV_per_atom": -0.321, "energy_above_hull_meV_per_atom": 114, "cohesive_energy_eV_per_atom": 3.85, "band_gap_eV": 0.0, "states_at_fermi_level_per_eV_per_atom": 0.5, "unenhanced_sommerfeld_coefficient_mJ_per_K2_per_mol_of_atoms": 1.19, "density_g_per_cm3": 11.33, "volume_Å3_per_atom": 15.84, "magnetic_order": "none", "formation_energy_with_spin_orbit_eV_per_atom": -0.329, "band_gap_with_spin_orbit_eV": 0.0, "states_at_fermi_level_with_spin_orbit_per_eV_per_atom": 0.52, "dimensions_of_bonding": 3, "is_polar": false, "nearest_neighbours_Å": {"Mg–Rh": 2.67, "Mg–Au": 2.81}, "neighbours": {"Mg": "4 Rh (2 at 2.67 and 2 at 2.85 Å), 6 Au (4 at 2.81 and 2 at 2.90 Å) and 2 Mg at 2.87 Å [anticuboctahedron]", "Rh": "4 Mg (2 at 2.67 and 2 at 2.85 Å), 6 Rh (4 at 2.75 and 2 at 2.87 Å) and 2 Au at 2.88 Å [anticuboctahedron]", "Au": "6 Mg (4 at 2.81 and 2 at 2.90 Å), 4 Au (2 at 2.86 and 2 at 2.87 Å) and 2 Rh at 2.88 Å [anticuboctahedron]"}, "lowest_mixture_of_other_formulas": [{"formula": "Mg2RhAu5", "space_group": "Pbam", "share_of_atoms": 0.423, "formation_energy_eV_per_atom": -0.408, "structure_is_by_analogy": true}, {"formula": "Mg3Rh2Au", "space_group": "Cmmm", "share_of_atoms": 0.415, "formation_energy_eV_per_atom": -0.576, "structure_is_from": "Alexandria"}, {"formula": "MgRh7", "space_group": "Fm-3m", "share_of_atoms": 0.163, "formation_energy_eV_per_atom": -0.15, "structure_is_from": "Alexandria"}], "energy_above_that_mixture_meV_per_atom": 114}, "structure": {"cell": {"a": 2.867, "b": 14.538, "c": 4.559}, "sites": [["Mg", "4c", 0, 0.1137, 0.25], ["Rh", "4c", 0, 0.7683, 0.25], ["Au", "4c", 0, 0.4404, 0.25]], "relaxed_in": "r²SCAN", "before_relaxation": {"source": "a calculated one from the Alexandria database", "space_group": "Cmcm", "cell": {"a": 2.898, "b": 14.736, "c": 4.589}, "sites": [["Mg", "4c", 0, 0.1139, 0.25], ["Rh", "4c", 0, 0.7685, 0.25], ["Au", "4c", 0, 0.4406, 0.25]]}}, "notes_on_the_results": {"notes": ["No lower state came from starting with parallel or opposed spins."]}, "run_times": {"relaxation_and_ground_state": ["The learned potential PET-MAD, first guess at the structure, which DFT may not use (6 atoms): 8 s on 4 vCPUs (AMD EPYC).", "r²SCAN single point, 9 runs: from 13 s (6 atoms, 320 k-points, light settings) to 56 s (12 atoms, 160 k-points, spin-polarised, light settings) on 4 vCPUs (Intel Xeon), summing to 3.9 min.", "r²SCAN single point, 3 runs (12 atoms, spin-polarised, light settings): from 13 s to 19 s (both of those: 160 k-points) on 16 vCPUs, summing to 51 s.", "r²SCAN relaxation (6 atoms, 400 k-points, 6 steps): 13 s on 4 vCPUs (Intel Xeon).", "r²SCAN relaxation (6 atoms, 972 k-points, 4 steps): 20 s on 16 vCPUs (Intel Xeon).", "r²SCAN single point with band energies (6 atoms, 450 k-points, bands at 375 k-points): 4 s on 16 vCPUs (AMD EPYC).", "r²SCAN single point with density of states (6 atoms, 200 k-points, 1,600-point k-mesh for the density of states): 22 s on 4 vCPUs (Intel Xeon).", "r²SCAN+SOC single point with density of states (6 atoms, 200 k-points, 1,600-point k-mesh for the density of states): 33 s on 16 vCPUs (Intel Xeon).", "Together these used 47 vCPU-minutes."]}}